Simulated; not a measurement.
{"formula": "Sc2Mg3Fe2", "space_group": "Cmmm", "property": "magnetic ordering temperature, exchange couplings and magnons", "method": {"name": "r²SCAN linear response, with a classical Monte Carlo", "program": "The DFT code and UppASD 6.0.2"}, "notes": ["These values belong to the calculated collinear order, which may well not be the real one, and another order would have others.", "The spins are turned slightly, with all the electrons free to relax, and the energy is mapped on E = −Σ J e·e over pairs of unit vectors, so a positive J favours parallel spins.", "The Curie–Weiss temperature is much rougher than an ordering temperature, and can have the wrong sign where couplings compete.", "A coupling's neighbours are the number of such pairs that an atom of its first site has, on average.", "The remaining notes are on the crystal's structure and ground state.", "r²SCAN puts the magnetic metals Cr, Fe and Co too low in energy beside many of their compounds, so one that has been made can seem unstable, most of all where that element is among its competing phases.", "r²SCAN can give a metal moments that are too large, or that the real one lacks, and can choose the wrong order."], "caution": "Some of these results are doubtful; see the notes after them.", "values": {"neel_temperature_K": 1020, "mean_field_temperature_K": 1670, "curie_weiss_temperature_K": 1560, "model_keeps_the_order": true, "magnon_bandwidth_meV": 943, "fastest_magnon_speed_km_per_s": 32, "slowest_magnon_speed_km_per_s": 25, "mean_spins_with_what_they_induce_μB": {"Fe": 1.73}, "chief_couplings": [{"pair": "Fe–Fe", "distance_Å": 2.35, "neighbours": 2, "spins": "parallel", "J_meV": 133.7}, {"pair": "Fe–Fe", "distance_Å": 3.41, "neighbours": 2, "spins": "parallel", "J_meV": 49.0}, {"pair": "Fe–Fe", "distance_Å": 3.83, "neighbours": 2, "spins": "parallel", "J_meV": 5.8}, {"pair": "Fe–Fe", "distance_Å": 4.14, "neighbours": 4, "spins": "parallel", "J_meV": -0.21}, {"pair": "Fe–Fe", "distance_Å": 5.13, "neighbours": 4, "spins": "parallel", "J_meV": 4.5}, {"pair": "Fe–Fe", "distance_Å": 5.91, "neighbours": 2, "spins": "parallel", "J_meV": 6.9}, {"pair": "Fe–Fe", "distance_Å": 11.34, "neighbours": 8, "spins": "opposed", "J_meV": 0.8}]}, "structure": {"cell": {"a": 3.833, "b": 21.285, "c": 3.413}, "sites": [["Sc", "4i", 0, 0.1758, 0], ["Mg", "2a", 0, 0, 0], ["Mg", "4j", 0, 0.4164, 0.5], ["Fe", "4j", 0, 0.282, 0.5]], "relaxed_in": "r²SCAN", "starting_structure": "a guess, made by putting other elements into a structure that a learned potential had relaxed, and scaling its cell"}, "ground_state": {"method": "r²SCAN", "program": "dft", "energy_above_hull_meV_per_atom": 82, "magnetic_order": "antiferromagnetic"}, "notes_on_the_results": {"notes": ["In this calculation it is a metal. The moment on Sc (0.47 μB) counts as induced, and not as a spin. Induced moments are by Hirshfeld's partitioning.", "All of one atom's couplings add up to: Fe +432 meV. In such a sum each counts as positive where it favours this order. The model fades them out between 12 and 24 Å, and each sum is of the faded ones, though the chief couplings are given whole. In the model, parallel spins lie 14 meV per spin above this order, with the structure held.", "In the model this order is stable against every small turn, so no spiral, canting or other order lies lower.", "The magnons are from linear spin-wave theory without anisotropy. The higher magnons would be broadened by the electrons' spin flips.", "The response is on a k-mesh of 360 points, with a smearing of 0.1 eV.", "A metal's distant couplings converge slowly. In our test on 142 metals of up to 16 atoms, by the force theorem, a k-mesh 1.5 times as fine, with the couplings faded out by 36 Å, changed the mean-field temperature by a median 1%. It changed those stiffnesses and magnon speeds that we would give as values by a median 3%, and one in ten by over 14%, and it reversed the order's stability against small turns in 9 of the metals."]}, "run_times": {"this_property": ["r²SCAN single point (14 atoms, 56 k-points, spin-polarised, light settings): 16 s on 4 vCPUs (AMD EPYC).", "r²SCAN single point with exchange couplings (14 atoms, 360 k-points, spin-polarised): 8.2 min on 16 vCPUs (Intel Xeon).", "UppASD, classical Heisenberg Monte Carlo temperature scan with the model's ground state and spin waves (4 spins and 1,680 couplings per cell, supercells of some thousands of spins): 14 min on 2 vCPUs (Intel Xeon).", "Together these used 2.7 vCPU-hours."]}}